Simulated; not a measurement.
{"formula": "SiO2", "space_group": "P3_221", "property": "a dopant's or impurity's charge states, levels and formation energy", "of": {"defect": "interstitial K"}, "series": ["Guests between the atoms in SiO2 (P3_221)", "K between the atoms in different crystals"], "results": {"r²SCAN": {"method": {"name": "r²SCAN supercell at one k-point, searched from several starting structures in PBEsol, with more supplied afterwards, corrected for its size, and set against HSE06's band edges, with the energies of the states that are stable or nearly so from a larger supercell of 162 atoms", "program": "VASP 6.6.1 for the supercells and the alignment of the band edges, and our DFT code for the host's permittivities, gap in HSE06 and competing phases, with our own scripts for the search, the relaxations and the size correction", "known_error": "As it's run here, against 10 measured levels of interstitials (all in Si or Ge), this method was 0.08 eV off on average, or 7% of the gap (18% at worst), where guessing mid-gap is 27% off. Any that it didn't find in the gap (2) count as at its edge. That passed our mark. The tests of the method as it's run here weren't blind: the calculation, and our rules for which values count, were refined after results on those cases had been seen, though nothing was fitted to them. Formation energies were checked only for 8 interstitial 3d metals in Si, and were 0.43 eV (16%) from measured ones on average, and mostly too low.", "formation_energies": "They are VASP's, all lowered by 0.07 eV, which is our DFT code's difference from it on single points at a charge of +1, each with its own elements. That is because VASP's PAW files here are lighter."}, "values": {"host_band_gap_in_HSE06_eV": 7.79, "stable_charges": [1], "further_charges_may_be_stable": true, "transition_levels": [], "formation_energy_with_fermi_level_at_valence_band_top_eV": {"+1": -2.88}, "formation_energy_with_fermi_level_in_mid_gap_eV": 1.02, "growth_for_these_energies": {"favours_the_defect": "most", "chemical_potentials_from_elements_at_0_K_eV": {"K": -1.09}, "in_equilibrium_with": ["elemental Si", "solid K₂Si₇O₁₅ (structure by analogy)"]}}, "bader_charges": {"method": "Bader's partition of r²SCAN's density in our DFT code, on VASP's structures and spins, in units of e. They are usually much smaller than formal charges.", "by_the_cell's_charge": {"+1": {"guest": 0.84, "nearest_neighbours": [{"element": "Si", "count": 1, "mean_charge": 3.37, "in_the_perfect_crystal": 3.37}, {"element": "O", "count": 8, "mean_charge": -1.68, "in_the_perfect_crystal": -1.68}]}, "−1": {"guest": 0.84, "nearest_neighbours": [{"element": "O", "count": 5, "mean_charge": -1.67, "in_the_perfect_crystal": -1.68}]}}}, "second_code": {"method": "Our DFT code repeated the stable states in r²SCAN as single points on VASP's structures and spins, with its own PAW files and its own energies of the elements. It then searched each for a lower electronic state, with the spin free and the atoms held. The structures, the band edges, any change in a larger supercell and any hydrogen-like estimate are taken from the first calculation, so those aren't checked.", "formation_energy_from_the_elements_in_mid_gap": {"VASP_eV": -0.01, "dft_eV": -0.07}, "search_by_charge": {"+1": "It found no state more than 0.05 eV lower.", "−1": "It found no state more than 0.05 eV lower."}}}, "HSE06": {"method": {"name": "HSE06 supercell at one k-point, with the atoms relaxed from where r²SCAN left them after a search in PBEsol, and also from where the other hybrid did, and from the structures that were supplied afterwards, and corrected for its size, with r²SCAN's changes of energy in a larger supercell of 162 atoms", "program": "Our DFT code, after the semilocal runs in VASP 6.6.1, with our own scripts for the search, the relaxations and the size correction", "known_error": "As it's run here, against 9 measured levels of interstitials (all in Si or Ge), this method was 0.13 eV off on average, or 12% of the gap (28% at worst), where guessing mid-gap is 26% off. Any that it didn't find in the gap (2) count as at its edge. That missed our pass mark, since it lacked over a fifth of the levels. It gave no value for 1 more. The tests of the method as it's run here weren't blind: the calculation, and our rules for which values count, were refined after results on those cases had been seen, though nothing was fitted to them."}, "values": {"host_band_gap_eV": 7.82, "stable_charges": [1], "further_charges_may_be_stable": true, "transition_levels": []}, "second_code": {"method": "For a random sample, VASP repeated this study in HSE06 with its own PAW files, from the same structures of r²SCAN's and those that were supplied, which it relaxed. It shares the host's gap, the step from the supercell's k-point to the valence-band top, the permittivity and r²SCAN's changes in a larger supercell. It tried only the spins that those structures had, and made no search for a lower state.", "formation_energy_from_the_elements_in_mid_gap": {"dft_eV": 0.27, "VASP_eV": 0.21, "difference_as_percent": -20.7}}}, "DD-RSH-CAM": {"method": {"name": "DD-RSH-CAM supercell at one k-point, with the atoms relaxed from where r²SCAN left them after a search in PBEsol, and from the structures that were supplied afterwards, and corrected for its size, with r²SCAN's changes of energy in a larger supercell of 162 atoms", "program": "Our DFT code, after the semilocal runs in VASP 6.6.1, with our own scripts for the search, the relaxations and the size correction", "known_error": "As it's run here, against 9 measured levels of interstitials (all in Si or Ge), this method was 0.23 eV off on average, or 20% of the gap (54% at worst), and mostly too high, where guessing mid-gap is 26% off. Any that it didn't find in the gap (2) count as at its edge. That missed our pass mark, since it lacked over a fifth of the levels. It gave no value for 1 more. The tests of the method as it's run here weren't blind: the calculation, and our rules for which values count, were refined after results on those cases had been seen, though nothing was fitted to them."}, "values": {"host_band_gap_eV": 10.96, "stable_charges": [1], "further_charges_may_be_stable": true, "transition_levels": []}, "second_code": {"method": "For a random sample, VASP repeated this study in DD-RSH-CAM with its own PAW files, from the same structures of r²SCAN's and those that were supplied, which it relaxed. It shares the host's gap, the step from the supercell's k-point to the valence-band top, the permittivity and r²SCAN's changes in a larger supercell. It tried only the spins that those structures had, and made no search for a lower state."}}}, "agreement": "The functionals r²SCAN, HSE06 and DD-RSH-CAM agree that this defect can turn positive (a donor level), and that it is stable at a charge of +1. A level counts here however deep it is, and needn't dope the crystal. Further charges may be stable in each. These results aren't independent: they share the structures that were supplied, the hybrids otherwise start from r²SCAN's structures and spins, or from each other's, and try no other charge, and r²SCAN takes HSE06's band edges.", "formation_energy_from_the_elements_in_mid_gap": {"about": "The guest comes from its element at 0 K, and any atom that it replaces returns to its own, so no compound limits their chemical potentials. The Fermi level is in the middle of HSE06's gap, and each method has its own lowest charge there. The elements have r²SCAN's structures and magnetic orders in each method, but for weak moments and moves worth under 0.05 eV, and any change that r²SCAN found in a larger supercell is added in each, unless the notes on HSE06 say otherwise. Unless it's noted otherwise, the r²SCAN and rev-vdW-DF2 values are VASP's, shifted by our DFT code's difference from it on single points in r²SCAN. The HSE06 value comes from the same code and supercells as its levels, with no dispersion forces. The rev-vdW-DF2 value comes from single points in VASP on r²SCAN's structures and spins, at each charge within 0.5 eV of the lowest in r²SCAN. HSE06's and rev-vdW-DF2's formation energies haven't been checked against measurements.", "r²SCAN": {"program": "VASP, shifted towards our DFT code", "charge": 1, "energy_eV": -0.07}, "HSE06": {"program": "our DFT code", "charge": 1, "energy_eV": 0.27, "by_charge_with_fermi_level_at_valence_band_top_eV": {"+1": -3.64}}, "rev-vdW-DF2": {"program": "VASP, shifted towards our DFT code", "charge": 1, "energy_eV": -0.1}, "agreement": {"on_the_sign": "too near zero to tell", "spread_eV": 0.37, "spread_as_percent_of_the_mean_size": 252}}, "explaining_quantities": {"about": "These are for the first supercell, and the charges that came out stable, except those whose energy is only an estimate. Each functional relaxes from the last one's structure, and stops once it's predicted to gain under 8 meV more (16 in r²SCAN, after its first step), so distances may be a few hundredths of an Å off its own minimum, or still the last one's. One k-point can split bonds that should be equal, by as much as 6% for a soft centre in a narrow gap, and so a splitting of that size doesn't show a real distortion. A guest's move off its site may be false too. Orbitals are Kohn–Sham ones at the supercell's one k-point, which misses the band edges, and count from that functional's own valence-band top with no correction for the cell's charge, so they aren't transition levels. The nearest atoms needn't all be bonded.", "host_band_edges_on_r²SCAN's_structure_with_the_mean_potentials_aligned": {"r²SCAN": {"valence_band_top_eV": 0.0, "conduction_band_bottom_eV": 6.6}, "HSE06": {"valence_band_top_eV": -0.89, "conduction_band_bottom_eV": 6.9}}, "host_static_permittivity_in_r²SCAN_principal_values": [4.4, 4.4, 4.6], "r²SCAN": {"moments_and_shares": "within VASP's atomic spheres", "by_charge": {"+1": {"nearest_atoms_Å": {"O": [2.44, 2.46, 2.57, 2.59, 2.61, 2.62, 2.85, 2.91], "Si": [2.97, 2.99]}, "largest_move_of_a_host_atom_Å": 0.71, "the_cell's_moment_μB": 0, "highest_filled_orbital": {"eV": -0.06, "percent_on_the_guest": 0}, "lowest_empty_orbital": {"eV": 6.93, "percent_on_the_guest": 7}}, "-1": {"is_settled": false, "nearest_atoms_Å": {"O": [2.31, 2.4, 2.65, 2.67, 2.71]}, "largest_move_of_a_host_atom_Å": 1.82, "the_cell's_moment_μB": 0, "highest_filled_orbital": {"eV": 2.91, "percent_on_the_guest": 1}, "lowest_empty_orbital": {"eV": 7.14, "percent_on_the_guest": 4}}}}, "HSE06": {"moments_and_shares": "Hirshfeld's and Voronoi's, in our DFT code", "by_charge": {"+1": {"nearest_atoms_Å": {"O": [2.44, 2.45, 2.55, 2.59, 2.61, 2.62, 2.87, 2.93], "Si": [2.96, 2.97]}, "largest_move_of_a_host_atom_Å": 0.7, "the_cell's_moment_μB": 0, "highest_filled_orbital": {"eV": -0.06, "percent_on_the_guest": 0}, "lowest_empty_orbital": {"eV": 8.17, "percent_on_the_guest": 1}}, "-1": {"is_settled": false, "nearest_atoms_Å": {"O": [2.3, 2.41, 2.65, 2.67, 2.68]}, "largest_move_of_a_host_atom_Å": 1.78, "the_cell's_moment_μB": 0, "highest_filled_orbital": {"eV": 3.24, "percent_on_the_guest": 0}, "lowest_empty_orbital": {"eV": 8.36, "percent_on_the_guest": 1}}}}, "DD-RSH-CAM": {"moments_and_shares": "Hirshfeld's and Voronoi's, in our DFT code", "by_charge": {"+1": {"nearest_atoms_Å": {"O": [2.43, 2.43, 2.52, 2.55, 2.6, 2.63, 2.97], "Si": [2.94, 2.95]}, "largest_move_of_a_host_atom_Å": 0.68, "the_cell's_moment_μB": 0, "highest_filled_orbital": {"eV": -0.08, "percent_on_the_guest": 0}, "lowest_empty_orbital": {"eV": 11.31, "percent_on_the_guest": 2}}, "-1": {"is_settled": false, "nearest_atoms_Å": {"O": [2.32, 2.45, 2.65, 2.68, 2.71, 2.88]}, "largest_move_of_a_host_atom_Å": 1.7, "the_cell's_moment_μB": 0, "highest_filled_orbital": {"eV": 4.01, "percent_on_the_guest": 0}, "lowest_empty_orbital": {"eV": 11.47, "percent_on_the_guest": 1}}}}}, "structure": {"host": {"relaxed_in": "r²SCAN", "relaxed_by": "our DFT code", "cell": {"a": 4.92, "c": 5.416}, "sites": [["Si", "3a", 0.4689, 0, "2/3"], ["O", "6c", 0.1439, 0.7308, 0.5489]], "starting_structure": "a measured one from the Crystallography Open Database"}, "defect_in_r²SCAN": {"supercell_vectors_Å": [[-4.92, -8.521, 0.0], [-9.839, 0.0, 0.0], [0.0, 0.0, -10.832]], "the_16_nearest_atoms_from_the_guest_by_charge_Å": {"+1": [["O", -1.9, -1.54, 0.04], ["O", 2.26, 0.95, -0.23], ["O", 0.78, 1.55, 1.89], ["O", -1.62, 0.08, -2.02], ["O", 0.31, -2.22, 1.34], ["O", 1.7, -1.28, -1.53], ["O", -1.75, 1.82, 1.32], ["O", -0.62, 2.43, -1.48], ["Si", -2.72, -0.63, -1.03], ["Si", 1.93, 2.12, 0.86], ["Si", -1.14, -2.75, 0.82], ["Si", 2.91, -0.33, -0.99], ["Si", -0.71, 1.63, 2.56], ["Si", -0.98, 1.42, -2.71], ["O", -1.04, 0.2, 3.24], ["O", -3.47, 0.53, -0.22]], "-1, not settled": [["O", 0.97, 2.1, 0.04], ["O", 1.46, -1.45, -1.23], ["O", -2.41, -0.53, 0.95], ["O", -2.2, 0.8, -1.29], ["O", -0.41, -1.58, 2.16], ["O", -0.21, 1.74, 2.47], ["Si", -1.83, -1.94, 1.49], ["O", 2.93, -0.59, 0.69], ["Si", 0.79, 2.65, 1.47], ["O", -0.3, 1.89, -2.62], ["Si", -3.26, 0.22, -0.22], ["O", 2.81, 0.63, -1.58], ["Si", 3.01, -0.88, -0.98], ["O", -1.55, -2.94, 0.25], ["O", -0.59, -1.77, -2.83], ["Si", -1.72, 2.2, -1.95]]}}}, "notes": {"on all the methods": ["Charges from +1 to −1 were calculated, in a supercell of 72 atoms whose images lie 9.8 Å apart. There, at one mean-value k-point, away from Γ, VASP relaxed 25 defect structures with PBEsol, and then, with r²SCAN, the best at each charge that the defect held. A relaxation stops, often at its first step in the second functional, once it is predicted to gain under 4 meV more in the first or 8 meV in the second (16 after its first step), and that gain is counted. One that runs out of steps may have up to 50 meV left. The size correction (after Kumagai and Oba) uses a static permittivity of 4.4 to 4.6 by axis. Of the structures in PBEsol, 12 began from random places, at a charge of +1. Where PBEsol left other forms near the best there, the lowest few were relaxed in r²SCAN too. That stage found no clearly lower state that is counted. Since the first supercell's size can decide between close structures, three more of them, at a charge of +1, were relaxed in r²SCAN in a larger one too. No clearly lower state came of that. After all that, three more structures were supplied, since other runs of ours suggested a lower state or a further stable charge. At +1, 0 and −1 there were three from a separate search of ours for the same defect, in r²SCAN and HSE06, whose moves of the atoms were copied from a wider supercell. Each was relaxed in r²SCAN in the first supercell and, if it was sound there, in the larger one, which decides. At 0 and −1 it gave the only state that the defect holds by itself in r²SCAN. At +1 it gave no clearly lower state that is counted in r²SCAN. No such find was supplied at other charges, whose changes in the larger supercell stay as they were.", "At a charge of +1 and −1 even the tetrahedra far from the defect turn, though they keep their bonds, so the energy there depends more than usual on the cell's size. At a charge of −1 the defect has more electrons than its kind usually holds. The extra electrons may be trapped on the host's atoms beside it, and no run shows whether they would be lower if trapped far away.", "But for what was supplied, only its likeliest places and some random ones were calculated, so a lower one may have been missed.", "A guest that takes a host atom's site, and leaves that atom between the others, can count as this defect too, but the search often misses such forms. The values aren't compared with those of the two as separate defects, which may cost less.", "Only the nearest neighbours are listed, so longer bonds may be left out.", "Every value leaves out spin–orbit coupling, which in r²SCAN hardly changes the host's gap.", "The host was relaxed with its symmetry kept. On a coarser k-mesh that both codes took, VASP's gap with the supercell's PAW files differs from our DFT code's in HSE06 by −0.005 eV (−0.1%), and in DD-RSH-CAM by −0.001 eV (+0.0%).", "DD-RSH-CAM's share of exact exchange comes from the electronic permittivity in r²SCAN, and wasn't made self-consistent. Fitted to the screening in the random-phase approximation on r²SCAN's bands, its inverse range is 1.42 Å⁻¹.", "The search can still miss a lower structure. In 91 settled defects of a random sample, twelve further random starting structures at each charge that they held lowered the least energy at some Fermi level by over 0.1 eV in 11, in r²SCAN's first supercell. The median of those falls was 0.4 eV (17% of the gap), and the largest 1.9 eV. Counting unstable charges too, 27 of 424 states fell by over 0.1 eV. This record's values include no such further random structures.", "To scale any error here, 0.1 eV is 1.3% of this crystal's gap in HSE06. The tests and other runs of ours that the methods' notes cite mostly used earlier builds of the programs."], "on r²SCAN": ["Aligned by the mean electrostatic potential, HSE06's valence-band top lies 0.89 eV below r²SCAN's, and its conduction-band bottom 0.30 eV above r²SCAN's, whose gap is 6.60 eV with the supercell's settings. Unless it is said below, a deep level stays put while those edges move, so its depth changes by that edge's shift.", "With r²SCAN, VASP also relaxed the states that are stable or nearly so in a larger supercell, of 162 atoms whose images lie 13.8 Å apart, and corrected them likewise. That changed their energies by +0.36 eV at +1, +0.10 eV at 0, +0.35 eV at 0 with the electron trapped and −0.40 eV at −1. The results include those changes, while the structures and the relaxation that follows a capture are the first cell's. Any other charge takes the change of the nearest one that was repeated without a trapped carrier. Counting from the valence-band top, the first cell alone gave (+1/0) at 6.63 eV; (0/−1) unsettled at 7.16 eV. Not all of that is settled. A still larger cell might move (+1/−1) and the formation energy by up to as much again, either way.", "At a charge of +1, it has 8 O at 2.44 to 2.91 Å and 1 Si at 2.97 Å, and 3 O atoms have moved 0.5 to 0.7 Å away from it. At a charge of −1, it has 5 O at 2.31 to 2.71 Å, and one Si atom has moved 1.8 Å away from it.", "From its element at 0 K, whatever else that would form, it costs 1.09 eV less.", "The following capture's numbers are only for information, and aren't settled, since the energy of one of its two charges isn't. At a charge of 0 the defect can capture a hole from the valence-band top, which frees 6.62 eV. The atoms then move, by 5.0 amu^½ Å in mass-weighted distance, and give 3.28 eV to phonons, so the emission peaks at 3.34 eV. Of that relaxation, 0.38 eV is the correction for the cell's size, mostly for the ions' polarisation beyond it. The motion and its forces are only those within the cell. By the forces that set off that motion, the phonons' mean energy is 65 meV, and so the Huang–Rhys factor is 51. That makes the band 1.09 eV wide at half its height in the cold, and 1.18 eV at 300 K. The two states' parabolas cross 0.85 eV up, which is the classical barrier to capture without light. Any error in HSE06's gap passes into these energies. This capture is at the level (+1/0), 6.62 eV above the valence-band top and 1.18 eV below the conduction-band bottom. That isn't among the levels above, since the state at a charge of 0 misses being stable by 0.10 eV where it comes nearest. In that state the electron traps itself. 33% of its orbital is on one Si, with 49% in all on two O nearby. The Si's 4 bonds to O, of 1.59 to 1.64 Å, lengthen by between 0.06 and 0.18 Å. At one O, the angle between its two bonds closes from 145° to 116°.", "A charge more negative than 0 would be unusual for this defect, and isn't counted. Whether a charge more negative than +1 is stable isn't known, since that turns on an energy that this method can't give.", "These numbers aren't settled, and are only for information. With the Fermi level at the valence-band top, the formation energy came out at 3.74 eV at a charge of 0 and 10.14 eV at −1. Counted from the valence-band top, the runs put the level (+1/−1) at 6.51 eV.", "O₂ is taken as no richer than at 1000 K and 1 bar, and all else is at 0 K. With the Fermi level less than 2.88 eV above the valence-band top its energy is below zero, so it would form until it had pushed the Fermi level back.", "HSE06 often makes so wide a gap too narrow, by a few tenths of an eV or, in the widest, by over 2 eV, so levels may lie further from one edge or both than is given, and one just inside the true gap may be missed. The edges' error also passes into the formation energies of charged states, and of those with a shallow or localised carrier.", "The chemical potentials rest on energies at 0 K in r²SCAN, by our DFT code, of the elements, the host and any competing phases, each relaxed within its symmetry and searched for lower magnetic states in small cells. Those phases were picked from lists of known and predicted crystals by earlier calculations and learned potentials' estimates, so one may have been missed. Unmeasured cells that seem to be only the host with a little of the guest weren't counted.", "The potentials depend on a compound of which our lists have no measured structure. If it isn't really so stable, the defect would usually cost less.", "Between the charges +1 and −1 this K's Bader charge changes by only 0.01 e, so the carriers that make that difference probably lie mostly on the host's atoms."], "on HSE06": ["Our DFT code then relaxed the perfect cell and six of the defect's structures in HSE06, on the same lattice. The perfect cell's atoms moved by up to 0.02 Å, which gained 0.04 eV, and the defect's structures were given the same moves beforehand. The valence-band top and the gap of 7.82 eV are HSE06's by our DFT code for the crystal's own cell, whose atoms were relaxed likewise, but on a k-mesh and with its symmetry kept. That widened the gap by 0.03 eV.", "The study in r²SCAN has these doubts. A charge more negative than 0 would be unusual for this defect, and isn't counted. Whether a charge more negative than +1 is stable isn't known, since that turns on an energy that this method can't give. The hybrid started only from what was supplied, and from that study's structures and what those became in the other hybrid, so a level beside a charge of −1 isn't settled here either.", "At each structure's end our DFT code searched for a lower electronic state, with the net spin free. The atoms were held in that search, so it can miss a state that is lower only once they have moved. For the states that count it found none more than 0.03 eV lower.", "At a charge of 0 the defect was also relaxed from the structure and spin that it has in DD-RSH-CAM, which gave no clearly lower state that it holds tightly. Last, this hybrid relaxed the defect straight from each supplied structure. At 0 and −1 that gave the state that counts, whose gain on relaxing is from there. At +1 that gave no clearly lower state that is counted.", "With r²SCAN, VASP also relaxed the states that are stable or nearly so in a larger supercell, of 162 atoms whose images lie 13.8 Å apart, and corrected them likewise. That changed their energies by +0.36 eV at +1, +0.35 eV at 0 and −0.40 eV at −1. HSE06 wasn't run in that cell, and its energies at those charges are given the same changes. A still larger cell might move a level by up to as much again, either way. Any other charge takes the change of the nearest one that was repeated without a trapped carrier. Where its own electron is spread and not trapped, that state takes the change of the one without it. But the hybrid's state takes +0.10 eV at 0 instead, which is r²SCAN's change for another of its structures or spins.", "As the Fermi level rises through the gap, the defect's charge seems to go from +1 to −1. (+1/−1) isn't settled, and came out 6.46 eV above the valence-band top and 1.36 eV below the conduction-band bottom. It takes more than one electron at once (negative U), and there the charge 0 lies 0.91 eV higher.", "Counting from the valence-band top, the study from r²SCAN's energies, in HSE06's gap of 7.79 eV on r²SCAN's structure, has (+1/−1) at 6.51 eV. Not all of that study's levels are settled.", "At a charge of +1, it has 8 O at 2.44 to 2.93 Å and 2 Si at 2.97 Å, and 3 O atoms have moved 0.5 to 0.7 Å away from it. At a charge of −1, it has 5 O at 2.30 to 2.68 Å, and one Si atom has moved 1.8 Å away from it.", "The defect's own relaxation in HSE06 gained 0.01 eV at +1, 7.60 eV at 0 and 9.62 eV at −1.", "HSE06 often makes so wide a gap too narrow, by a few tenths of an eV or, in the widest, by over 2 eV, so levels may lie further from one edge or both than is given, and one just inside the true gap may be missed."], "on DD-RSH-CAM": ["Our DFT code then relaxed the perfect cell and five of the defect's structures in DD-RSH-CAM, on the same lattice. The perfect cell's atoms moved by up to 0.10 Å, which gained 1.10 eV, and the defect's structures were given the same moves beforehand. The valence-band top and the gap of 10.96 eV are DD-RSH-CAM's by our DFT code for the crystal's own cell, whose atoms were relaxed likewise, but on a k-mesh and with its symmetry kept. That widened the gap by 0.13 eV. DD-RSH-CAM's share of exact exchange falls from 100% at short range to 42% at long range, which is the inverse of the crystal's electronic permittivity, and is half way between at 0.3 Å.", "The study in r²SCAN has these doubts. A charge more negative than 0 would be unusual for this defect, and isn't counted. Whether a charge more negative than +1 is stable isn't known, since that turns on an energy that this method can't give. The hybrid started only from what was supplied, and from that study's structures, so a level beside a charge of −1 isn't settled here either.", "At each structure's end our DFT code searched for a lower electronic state, with the net spin free. The atoms were held in that search, so it can miss a state that is lower only once they have moved. For the states that count it found none more than 0.03 eV lower.", "Last, this hybrid relaxed the defect straight from each supplied structure. At 0 and −1 that gave the state that counts, whose gain on relaxing is from there. At +1 that gave no clearly lower state that is counted.", "With r²SCAN, VASP also relaxed the states that are stable or nearly so in a larger supercell, of 162 atoms whose images lie 13.8 Å apart, and corrected them likewise. That changed their energies by +0.36 eV at +1, +0.35 eV at 0 and −0.40 eV at −1. DD-RSH-CAM wasn't run in that cell, and its energies at those charges are given the same changes. A still larger cell might move a level by up to as much again, either way. Any other charge takes the change of the nearest one that was repeated without a trapped carrier. Where its own electron is spread and not trapped, that state takes the change of the one without it. But the hybrid's state takes +0.10 eV at 0 instead, which is r²SCAN's change for another of its structures or spins.", "As the Fermi level rises through the gap, the defect's charge seems to go from +1 to −1. (+1/−1) isn't settled, and came out 8.67 eV above the valence-band top and 2.29 eV below the conduction-band bottom. It takes more than one electron at once (negative U), and there the charge 0 lies 1.04 eV higher.", "Counting from the valence-band top, the study from r²SCAN's energies, in HSE06's gap of 7.8 eV, has (+1/−1) at 6.51 eV. That puts (+1/−1) 1.28 eV below HSE06's conduction-band bottom. Not all of that study's levels are settled.", "At a charge of +1, it has 6 O at 2.43 to 2.63 Å and 2 Si at 2.94 Å. At a charge of −1, it has 5 O at 2.32 to 2.71 Å, and one Si atom has moved 1.7 Å away from it.", "The defect's own relaxation in DD-RSH-CAM gained 0.23 eV at +1, 8.37 eV at 0 and 10.29 eV at −1.", "In our tests on oxides of Zn, Cd or main-group metals, DD-RSH-CAM's gap was usually wider than the measured one, in nine of them by 0.7 eV on average. So this gap may be too wide, and levels may lie nearer one edge or both than is given."]}, "run_times": ["HSE06 single point, with a search for lower states, in our DFT code (72 atoms): 142 s on 8 vCPUs (AMD EPYC).", "HSE06 relaxation, with a search for lower states, in our DFT code, 6 runs (72 to 73 atoms): 133 to 2,378 s each on 8 vCPUs (AMD EPYC, Intel Xeon).", "HSE06 band edges of the host in our DFT code (9 atoms): 10 s on 16 vCPUs (AMD EPYC).", "HSE06 relaxation of the host's own cell in our DFT code (9 atoms): 19 s on 8 vCPUs (AMD EPYC).", "HSE06 band edges of the host in our DFT code (9 atoms): 29 s on 8 vCPUs (Intel Xeon).", "HSE06 relaxation, with a search for lower states, in our DFT code (73 atoms): 14 s on one H200.", "HSE06 relaxation, with a search for lower states, in our DFT code (73 atoms): 31 s on one H100.", "DD-RSH-CAM single point, with a search for lower states, in our DFT code (72 atoms): 212 s on 8 vCPUs (AMD EPYC).", "DD-RSH-CAM relaxation, with a search for lower states, in our DFT code, 5 runs (72 to 73 atoms): 233 to 1,936 s each on 8 vCPUs (AMD EPYC, Intel Xeon).", "DD-RSH-CAM band edges of the host in our DFT code (9 atoms): 22 s on 16 vCPUs (AMD EPYC).", "DD-RSH-CAM relaxation of the host's own cell in our DFT code (9 atoms): 56 s on 8 vCPUs (AMD EPYC).", "DD-RSH-CAM band edges of the host in our DFT code (9 atoms): 30 s on 8 vCPUs (AMD EPYC).", "DD-RSH-CAM relaxation, with a search for lower states, in our DFT code, 3 runs (72 to 73 atoms): 27 to 47 s each on one H200.", "HSE06 single point of a reference in our DFT code (1 atoms): 16 s on 8 vCPUs (AMD EPYC).", "r²SCAN single point, with a search for lower states, in our DFT code, 3 runs (72 to 73 atoms): 26 to 85 s each on 8 vCPUs (AMD EPYC, Intel Xeon).", "r²SCAN single point of a reference in our DFT code (1 atoms): 4 s on 8 vCPUs (AMD EPYC)."]}